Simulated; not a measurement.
{"formula": "BaPd3Au9", "space_group": "C2/m", "property": "electric field gradients and quadrupole couplings", "method": {"name": "r²SCAN", "program": "our DFT code", "known_error": "These runs use's own PAW data, which differ from the ground state's."}, "notes": ["The gradients are for atoms at rest. Vzz is the tensor's principal value of largest size. A coupling is the size of eQVzz/h, for the isotope's tabulated quadrupole moment Q (Stone, IAEA, INDC(NDS)-0833, 2021). A site's number counts its element's sites in the structure's order.", "Spin–orbit coupling is left out, which can move the gradients at and beside Au. In our tests it moved some heavy elements' by next to nothing, and Bi's in Bi₂Se₃ by over half."], "caution": "Some of these results are doubtful; see the notes after them.", "values": {"sites": {"Ba": {"Vzz_1e21_V_per_m2": 1.42, "asymmetry": 0.72, "isotope": "137Ba", "quadrupole_coupling_size_MHz": 8.08, "highest_NQR_line_MHz": 4.37}, "Pd1": {"Vzz_1e21_V_per_m2": 5.17, "asymmetry": 0.71, "isotope": "105Pd", "quadrupole_coupling_size_MHz": 82.5, "highest_NQR_line_MHz": 22.9}, "Pd2": {"Vzz_1e21_V_per_m2": -5.42, "asymmetry": 0.65, "isotope": "105Pd", "quadrupole_coupling_size_MHz": 86.5, "highest_NQR_line_MHz": 24.3}, "Au1": {"Vzz_1e21_V_per_m2": -22.8, "asymmetry": 0.64, "Vzz_axis": "at 41° to its shortest bond (to Au)", "isotope": "197Au", "quadrupole_coupling_size_MHz": 301, "highest_NQR_line_MHz": 161}, "Au2": {"Vzz_1e21_V_per_m2": -21.6, "asymmetry": 0.25, "Vzz_axis": "at 31° to its shortest bond (to Au)", "isotope": "197Au", "quadrupole_coupling_size_MHz": 286, "highest_NQR_line_MHz": 144}, "Au3": {"Vzz_1e21_V_per_m2": -12.4, "asymmetry": 0.88, "Vzz_axis": "at 41° to its shortest bond (to Pd)", "isotope": "197Au", "quadrupole_coupling_size_MHz": 164, "highest_NQR_line_MHz": 92.0}}}, "structure": {"cell": {"a": 5.664, "b": 13.308, "c": 7.055, "beta": 111.63}, "sites": [["Ba", "2a", 0, 0, 0], ["Pd", "2c", 0, 0, 0.5], ["Pd", "4e", 0.25, 0.25, 0], ["Au", "2d", 0, 0.5, 0.5], ["Au", "8j", 0.1077, 0.388, 0.2205], ["Au", "8j", 0.1441, 0.1766, 0.3461]], "relaxed_in": "r²SCAN", "starting_structure": "a calculated one from the Alexandria database"}, "ground_state": {"method": "r²SCAN", "program": "our DFT code", "energy_above_hull_meV_per_atom": 21, "magnetic_order": "none"}, "notes_on_the_results": {"notes": ["By Löwdin's projections in our DFT code, Au1's d orbitals hold 9.73 electrons, and dxy + dx²−y² − (dxz + dyz)/2 − dz² is +0.03, with z along the axis of Vzz; Au2's d orbitals hold 9.74 electrons, and dxy + dx²−y² − (dxz + dyz)/2 − dz² is +0.04, with z along the axis of Vzz; Au3's d orbitals hold 9.78 electrons, and dxy + dx²−y² − (dxz + dyz)/2 − dz² is +0.03, with z along the axis of Vzz. These counts move charge from anions to cations, so they compare only between sites with like neighbours, and to about 0.03 electron. A positive imbalance makes Vzz more positive, but uneven p orbitals, which aren't counted, often outweigh it.", "The gradient at Pd1 and Pd2 is what is left of large parts that cancel. In our repeats of gradients over 0.3 × 10²¹ V/m² that passed our other checks, our DFT code's and VASP's sizes differed by over a quarter at 3 of 36 sites of Pd.", "The gradient at Au1, Au2 and Au3 is less sure than the known error says. Those of linear gold(I) were 11 to 38% too small, and those of square-planar gold(III) up to 1.9 mm/s off, most of all where the measured one is near zero.", "At Ba, Pd1 and Pd2, a coarser mesh of k-points may change the gradient by up to a quarter, or by 0.04 × 10²¹ V/m² where it is small.", "Where the asymmetry is near 1, Vzz's sign and axis say little."]}, "run_times": {"this_property": ["Our DFT code, r²SCAN single point with electric field gradients (13 atoms, 864 k-points): 53 s on 16 vCPUs (Intel Xeon).", "Our DFT code, r²SCAN single point with electric field gradients on a coarser k-mesh as a check (13 atoms, 420 k-points): 2.6 min on 4 vCPUs (Intel Xeon).", "Our DFT code, r²SCAN single point (13 atoms, 420 k-points): 59 s on 16 vCPUs (Intel Xeon).", "Together these used 40 vCPU-minutes."]}}